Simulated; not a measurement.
{"formula": "GaTe", "space_group": "P6_3/mmc", "property": "point defect", "of": {"defect": "Sb on Te's site"}, "method": {"name": "DD-RSH-CAM supercell at one k-point, with the atoms held where r²SCAN+rVV10 left them after a search in PBEsol, and corrected for its size", "program": "VASP 6.6.1, with our DFT code for the band gap and the permittivities, and pydefect 0.10.1 for the correction", "known_error": "Four deep acceptors' levels were 0.4 to 1.2 eV deeper than measured."}, "notes": ["Charges from +1 to −1 were calculated, in a supercell of 56 atoms whose images lie 10.8 Å apart. There, at one mean-value k-point, away from Γ, VASP relaxed six defect structures with PBEsol, and then, with r²SCAN+rVV10, the best at each charge that the defect held. A relaxation stops, often at its first step in the second functional, once it is predicted to gain under 4 meV more in the first or 8 meV in the second, and that gain is counted. One that runs out of steps may have up to 50 meV left. The size correction (after Kumagai and Oba) uses a static permittivity of 7.1 to 11.5 by axis.", "Only the nearest neighbours are listed, so longer bonds may be left out.", "A shallow level's depth isn't the hybrid's own, since the model takes its mass and permittivity from the study in r²SCAN.", "The remaining notes are on the crystal's structure and ground state.", "Without spin–orbit coupling, a narrow gap in r²SCAN+rVV10 of a compound of Sb, Te, Hg or Tl can be too wide as well as too narrow."], "values": {"host_band_gap_eV": 1.11, "stable_charges": [0, -1], "transition_levels": [{"charges": "0/-1", "above_valence_band_eV": 0.04, "below_conduction_band_eV": 1.07, "kind": "shallow acceptor"}]}, "structure": {"cell": {"a": 4.068, "c": 16.986}, "sites": [["Ga", "4f", "1/3", "2/3", 0.1786], ["Te", "4f", "1/3", "2/3", 0.6044]], "relaxed_in": "r²SCAN+rVV10", "starting_structure": "a calculated one from the Materials Project"}, "ground_state": {"method": "r²SCAN+rVV10", "program": "our DFT code", "energy_above_hull_meV_per_atom": 0, "magnetic_order": "none"}, "notes_on_the_results": {"notes": ["VASP then ran DD-RSH-CAM on two of the defect's structures and on the perfect cell, with the atoms held. Those are the states that were stable in r²SCAN or might become so, and the hybrid hasn't tested any other charge. The valence-band top is the perfect cell's highest level, moved by r²SCAN's step from its k-point to the true top, and the gap of 1.1 eV is DD-RSH-CAM's by our DFT code. These values leave out spin–orbit coupling, which narrows the ground state's gap by 0.09 eV. DD-RSH-CAM's share of exact exchange falls from 100% at short range to 12% at long range, which is the inverse of the crystal's electronic permittivity, and is half way between at 0.4 Å.", "As the Fermi level rises through the gap, the defect's charge goes from 0 to −1. (0/−1) is shallow: no deeper state of its hole was found, and a hydrogen-like model with a calculated band mass of 0.27 free-electron masses binds it by roughly 0.038 eV. No positive state was found to be stable in the gap.", "Counting from the valence-band top, the study from r²SCAN+rVV10's energies, in HSE06's gap of 0.9 eV, has (0/−1) shallow, about 0.038 eV from the valence-band top by a hydrogen-like model.", "At a charge of −1, it has 3 Ga at 2.62 Å, where Te had 3 Ga at 2.66 Å."]}, "run_times": {"this_property": ["Our DFT code, r²SCAN DFPT permittivity and Born charges with their ground state (8 atoms, 128 k-points, 432-point k-mesh for the density and further k-points of its own for the field's response): 80 s on 16 vCPUs (Intel Xeon).", "Our DFT code, RPA@r²SCAN dielectric matrix at one q-point with its ground state (8 atoms, 4 k-points, 1,015 empty bands, 150 eV screening cutoff): 17 s on 16 vCPUs (Intel Xeon).", "Our DFT code, DD-RSH-CAM single point (8 atoms, 98 k-points): 50 s on 16 vCPUs (AMD EPYC).", "Our DFT code, DD-RSH-CAM's screened stand-in single point with band energies (8 atoms, 98 k-points, bands at 1 k-point): 54 s on 16 vCPUs (AMD EPYC).", "Our DFT code, r²SCAN single point, 2 runs (8 atoms): 8 s (72 k-points) and 10 s (243 k-points) on 4 vCPUs (AMD EPYC).", "Our DFT code, r²SCAN single point with band energies, 4 runs (8 atoms): from 7 s (98 k-points, bands at 4 k-points) to 18 s (128 k-points, bands at 79 k-points) on 4 vCPUs (AMD EPYC), summing to 44 s.", "Our DFT code, HSE06 single point with band energies (8 atoms, 98 k-points, bands at 1 k-point): 41 s on 16 vCPUs (AMD EPYC).", "Our DFT code, r²SCAN DFPT Γ-point phonons, permittivity and Born charges with their ground state (8 atoms, 128 k-points, 432-point k-mesh for the density and further k-points of its own for the field's response): 47 s on 16 vCPUs (AMD EPYC).", "pydefect, finite-size charge corrections, 7 runs: 2 s each on 4 vCPUs (Intel Xeon), summing to 14 s.", "Its runs, timed or not, include those on the perfect crystal, and the semilocal search for the defect's structures."]}}